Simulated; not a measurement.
{"formula": "InSb2Se4Br", "space_group": "C2/m", "property": "relaxed structure and ground state", "method": {"name": "r²SCANh", "program": "dft", "in_general": "The crystal is relaxed with density functional theory in a plane-wave PAW code, using r²SCANh, a hybrid of r²SCAN with a tenth of exact exchange, with spin. DFT starts from a learned potential's guess (PET-MAD or PET-OMat) where that lies near the starting structure, and from the starting structure too where the guess goes far. A few collinear magnetic orders are tried wherever a moment survives, and the relaxation keeps the starting symmetry unless such an order lowers it. All this is at 0 K, for perfectly ordered crystals, without zero-point energy, spin–orbit coupling, a Hubbard U or long-range dispersion forces. Here r²SCAN relaxes each crystal first and searches its magnetic orders. r²SCANh then relaxes it again on a coarser k-mesh, and its energy is corrected to the usual mesh by the change that r²SCAN shows between the two. That leaves an error of about 2 meV per atom in an insulator, and up to 20 in a metal. Where both functionals give a crystal no moments and a gap of over 0.15 eV, and r²SCAN shows that the coarser mesh displaces its structure, that is corrected in the same way."}, "values": {"volume_Å3_per_atom": 28.71, "density_g_per_cm3": 5.45, "formation_energy_eV_per_atom": -0.516, "band_gap_eV": 1.76, "least_direct_gap_eV": 1.81, "magnetic_order": "none"}, "structure": {"cell": {"a": 21.317, "b": 4.009, "c": 12.347, "beta": 119.45}, "sites": [["In", "4i", 0.1653, 0, 0.4403], ["Sb", "4i", 0.2045, 0, 0.089], ["Sb", "4i", 0.4539, 0, 0.22], ["Se", "4i", 0.0379, 0, 0.2179], ["Se", "4i", 0.1805, 0, 0.8622], ["Se", "4i", 0.2892, 0, 0.6537], ["Se", "4i", 0.3996, 0, 0.9791], ["Br", "4i", 0.3925, 0, 0.4703]], "relaxed_in": "r²SCANh", "starting_structure": "a measured one from the Crystallography Open Database", "before_relaxation": {"space_group": "C2/m", "cell": {"a": 20.772, "b": 4.002, "c": 11.939, "beta": 118.14}, "sites": [["In", "4i", 0.1627, 0, 0.44], ["Sb", "4i", 0.2023, 0, 0.092], ["Sb", "4i", 0.4529, 0, 0.2226], ["Se", "4i", 0.0384, 0, 0.2147], ["Se", "4i", 0.1798, 0, 0.859], ["Se", "4i", 0.2879, 0, 0.6554], ["Se", "4i", 0.4028, 0, 0.9772], ["Br", "4i", 0.3956, 0, 0.4654]]}}, "measured": ["Measured at an unlisted temperature: a = 20.772 Å, b = 4.002 Å, c = 11.939 Å and β = 118.14° (Wang and Hwu, Chemistry of Materials, 2007; COD 4001461). The relaxed volume is 5.0% larger. In the measured cell, the relaxed fractional coordinates put every atom within 0.11 Å of its measured place."], "notes_on_the_results": {"notes": ["Relaxed InSb₂Se₄Br: space group C2/m, 16 atoms in the primitive cell, 28.71 Å³ per atom, 5.45 g/cm³", "Neighbours: In has 4 Se (1 at 2.66, 2 at 2.72 and 1 at 2.75 Å) and 2 Br at 2.84 Å [InSe₄Br₂ octahedron, angles 88 to 95°]. Sb1 has 5 Se (1 at 2.59, 2 at 2.80 and 2 at 2.99 Å) [SbSe₅ square pyramid]. Sb2 has 5 Se (1 at 2.61, 2 at 2.70 and 2 at 3.23 Å). Se1 has 2 Sb at 2.70 Å and 1 In at 2.75 Å. Se2 has 5 Sb (1 at 2.59, 2 at 2.99 and 2 at 3.23 Å). Se3 has 3 In (1 at 2.66 and 2 at 2.72 Å). Se4 has 3 Sb (1 at 2.61 and 2 at 2.80 Å). Br has 2 In at 2.84 Å (90° apart). The shortest Sb–Br distance is 3.61 Å and In–In 3.74 Å.", "The strongest bonds, judged by their lengths, form layers, and the shortest contact between those is Se–Se at 3.52 Å.", "Formation energy: −0.516 eV per atom, from tetragonal In (space group I4/mmm), rhombohedral Sb (space group R-3m), trigonal Se (space group P3_121) and solid Br₂ (space group Cmce).", "Magnetism: no moments.", "r²SCAN had relaxed the crystal to 28.83 Å³ per atom.", "Band gap (r²SCANh): 1.76 eV, indirect, from a point near k = (0.52, 0, 0.02) to a point near k = (0.67, 0, −0.5). At their nearest, the two edges' k-points lie 0.29 Å⁻¹ apart. The least direct gap is 1.81 eV, at a point near k = (0.52, 0, 0.02). On this structure r²SCAN's gap is 1.34 eV, and its least direct gap is 1.40 eV. Here k is in the reciprocal axes of the conventional cell."]}, "run_times": {"this_calculation": ["r²SCAN single point, 2 runs (16 atoms): 6 s (15 k-points) and 49 s (24 k-points, spin-polarised) on 4 vCPUs.", "r²SCAN single point (16 atoms, 120 k-points): 9 s on 16 vCPUs (AMD EPYC).", "r²SCAN relaxation, 2 runs (16 atoms): 13 s (81 k-points, 6 steps) and 18 s (24 k-points, 10 steps) on 16 vCPUs (AMD EPYC).", "r²SCANh relaxation (16 atoms, 15 k-points, 7 steps): 88 s on 16 vCPUs (Intel Xeon).", "r²SCAN single point with band energies, 2 runs (16 atoms, 24 k-points): 8 s (bands at 33 k-points) and 15 s (bands at 65 k-points) on 16 vCPUs.", "r²SCAN single point with band energies (16 atoms, 24 k-points, bands at 11 k-points): 21 s on 4 vCPUs (Intel Xeon).", "r²SCANh single point with band energies (16 atoms, 48 k-points, bands at 4 k-points): 62 s on 32 vCPUs (Intel Xeon).", "Together these used 78 vCPU-minutes."]}}